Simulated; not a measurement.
{"formula": "LaIr2Si2", "space_group": "I4/mmm", "property": "thermal expansion", "method": {"name": "the quasi-harmonic approximation to first order (Grüneisen's relation), by finite displacements in r²SCAN", "program": "The DFT code for the forces and stresses, with our own scripts for the phonons and their sums", "known_error": "In our test of r²SCAN on 24 metals, mostly elements, the mean coefficient near 300 K was typically 10% from the measured one, and nine in ten were within 27%, while along an axis r²SCAN and PBEsol differed by up to 7 × 10⁻⁶/K in seven metals, and by 17 in a layered one."}, "notes": ["The phonons are frozen waves at 3 special wavevectors, in supercells of up to 10 atoms, with the crystal pulled and pushed by up to 0.8%.", "The modes and the stiffness are kept as at 0 K, so above 300 K a real crystal's coefficient usually rises further than these do.", "The full quasi-harmonic approximation, which lets the crystal soften as it swells, is no surer than the first order. Here the full approximation takes each frequency as a straight line in the strain. In our test on seven cubic crystals, a fifth to a third of its rise over the first-order value came from that simplification.", "The middle third of the modes may mix unlike ones, so its mean frequency may be that of none of them.", "In our test, a finer set of wavevectors typically moved the Grüneisen parameter of a group of modes by under 0.1, but by up to 0.4, and its mean frequency by up to 6%.", "The listed modes are at the volume of 0 K, and their Grüneisen parameters are for pressure from all sides. A single mode's is less sure than a group's, above all at a low frequency.", "In a metal the axes are much less sure than their mean.", "Left out are defects, melting and other changes of phase, and any anharmonicity beyond the modes' shift with strain.", "A mean coefficient is over the directions, and at one temperature unless a range is named. The bulk moduli are Reuss's bound. Those at 0 and 300 K are the static lattice's at those temperatures' volumes, so they have only the softening that comes from swelling. The modes are grouped by frequency, and their Grüneisen parameters are weighted by heat capacity. Those, the thermal pressures and any compliances are at the volume of 0 K with zero-point motion, and the mean coefficient is the thermal pressure over three times the modulus there.", "Wavevectors q are in the reciprocal axes of the conventional cell.", "The values leave out spin–orbit coupling."], "structure": {"cell": {"a": 4.127, "c": 10.37}, "sites": [["La", "2a", 0, 0, 0], ["Ir", "4d", 0, 0.5, 0.25], ["Si", "4e", 0, 0, 0.3704]], "relaxed_in": "r²SCAN", "starting_structure": "a measured one from the Crystallography Open Database"}, "values": {"mean_linear_expansion_at_300_K_1e-6_per_K": 7.5, "expansion_by_axis_at_300_K_1e-6_per_K": {"a": 5.7, "b": 5.7, "c": 11.1}, "thermal_pressure_by_axis_at_300_K_MPa_per_K": {"a": 3.5, "b": 3.5, "c": 3.1}, "compliances_at_0_K_per_TPa": {"S11 + S12": 2.76, "S13": -1.28, "S33": 6.47}, "mean_linear_expansion_by_temperature_1e-6_per_K": {"100 K": 4.9, "200 K": 6.9, "300 K": 7.5, "400 K": 7.8, "500 K": 7.9, "700 K": 7.9, "1000 K": 7.9, "1300 K": 7.9}, "mean_linear_expansion_from_300_to_1000_K_1e-6_per_K": 7.9, "fully_quasi_harmonic_expansion_at_300_K_1e-6_per_K": 7.9, "electrons_part_of_expansion_1e-6_per_K": -0.1, "mean_gruneisen_parameter_at_300_K": 1.53, "mean_frequency_by_third_of_the_modes_cm-1": {"lowest": 104, "middle": 178, "highest": 352}, "gruneisen_parameter_by_third_of_the_modes": {"lowest": 1.9, "middle": 1.5, "highest": 1.1}, "part_of_mean_expansion_by_third_of_the_modes_1e-6_per_K": {"lowest": 3.4, "middle": 2.6, "highest": 1.6}, "thermal_pressure_at_300_K_MPa_per_K": 3.3, "zero_point_swelling_percent_of_volume": 0.33, "volume_at_300_K_Å3_per_atom": 17.8, "density_at_300_K_g_per_cm3": 10.81, "static_bulk_modulus_GPa": 148, "bulk_modulus_at_0_K_GPa": 145, "bulk_modulus_at_300_K_GPa": 141, "heat_capacity_at_constant_pressure_at_300_K_J_per_K_mol_atoms": 23.0, "specific_heat_at_300_K_J_per_g_K": 0.198, "electrons_part_of_heat_capacity_J_per_K_mol_atoms": 0.2, "calculated_wavevectors": [{"at": "q = (0, 0, 1)", "percent_of_zone": 25.0, "modes_as_cm-1_and_gruneisen_parameter": [[78, 1.8], [78, 1.8], [92, 4.6], [103, 2.0], [103, 2.0], [127, 2.5], [128, 1.6], [163, 1.0], [163, 1.0], [311, 1.18], [339, 1.23], [339, 1.23], [342, 1.12], [342, 1.12], [381, 0.59]]}, {"at": "q = (1/2, 0, 1/2)", "percent_of_zone": 50.0, "modes_as_cm-1_and_gruneisen_parameter": [[93, 3.0], [98, 1.4], [115, 1.8], [117, 2.0], [124, 1.1], [135, 2.1], [136, 1.6], [154, 1.0], [156, 1.4], [313, 1.14], [324, 2.28], [336, 1.09], [349, 1.15], [358, 0.84], [381, 0.93]]}, {"at": "q = (1/2, 1/2, 0)", "percent_of_zone": 25.0, "modes_as_cm-1_and_gruneisen_parameter": [[92, 1.7], [104, 1.6], [109, 1.4], [112, 1.4], [116, 1.9], [135, 1.0], [135, 0.9], [142, 2.9], [153, 1.4], [311, 2.38], [312, 1.18], [340, 1.1], [357, 1.03], [386, 0.78], [399, 0.7]]}]}, "measured": ["Measured: volume 17.18 Å³/atom (diffraction)."], "ground_state": {"method": "r²SCAN", "program": "dft", "energy_above_hull_meV_per_atom": 0, "magnetic_order": "none"}, "notes_on_the_results": {"notes": ["The wavevectors were chosen by the learned potentials PET-MAD and PET-OMat, which give 6.6 and 8.6 × 10⁻⁶/K for the mean coefficient at 300 K, on structures that the potentials relaxed and DFT didn't. In our tests such a set typically missed a denser one's mean coefficient by 1%, and one time in ten by 4%, and an axis by three times as much.", "No mode at these wavevectors has a negative Grüneisen parameter.", "In DFT the crystal has no imaginary mode at the wavevectors that were calculated for these numbers, near the volume that zero-point motion gives it. The electrons are smeared by 0.25 eV, which can hide an instability that comes from states near the Fermi level. The crystal is stable throughout the zone in the learned potentials PET-MAD and PET-OMat, on structures that the potentials relaxed and DFT didn't.", "A separate calculation of its harmonic spectrum, by frozen waves, found no imaginary mode at its own wavevectors."]}, "run_times": {"this_property": ["The learned potential PET-MAD, relaxation, and quasi-harmonic phonons in supercells (5-atom unit cell): 1.7 min on 4 vCPUs (AMD EPYC).", "The learned potential PET-OMat, relaxation, and quasi-harmonic phonons in supercells (5-atom unit cell): 74 s on 4 vCPUs (AMD EPYC).", "r²SCAN single point, 50 runs: from 11 s (5 atoms, 972 k-points) to 50 s (10 atoms, 180 k-points) on 4 vCPUs (AMD EPYC), summing to 26 min.", "r²SCAN single point, 6 runs (10 atoms, 180 k-points): 9 to 18 s each on 16 vCPUs, summing to 81 s.", "Together these used 2.3 vCPU-hours."]}}